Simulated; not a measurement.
{"formula": "Ag10Ge4O13", "space_group": "P-1", "property": "orbital make-up of the electronic states", "method": {"name": "r²SCAN, with Löwdin's projections of the states", "program": "our DFT code", "known_error": "In our tests on 61 crystals, our DFT code and VASP agreed within 0.05 eV on a centre and 1 point on a share nine times in ten, but another choice of orbitals often changes a share by 10 to 60% of itself, and typically moves a centre by 0.1 eV, or by 0.3 for an early metal's d and 0.7 for a metal's p."}, "notes": ["Our DFT code projects the states on free atoms' orbitals, made orthogonal by Löwdin's method, and our own script averages over energy, so counts and shares are approximate.", "A shell's centre is the mean energy of the middle 80% of its filled states, over all its element's atoms, and its marks are the means around their 10% and 90% points. Its count includes its share of the bonds, so a formally empty shell has one too.", "What a shell has below the lowest energy that is counted, as in the 2s bands of N, O and F, is left out, so its count can be short.", "Energies are from the valence-band top, and states are counted down to −12 eV, or −17 for Ge 4s. A shell may have gaps between its marks, so its centre is a mean and needn't be a level. Weight in a distant band can pull a mark far out, and the centre too.", "The shares of the highest filled and the lowest empty state are means over any states that are degenerate with them. Those within 0.3 eV can differ, since a flatter band nearby can outweigh that state.", "The remaining notes are on the crystal's structure and ground state.", "r²SCAN puts Cu's and Ag's filled d levels too high, so such a compound's gap is typically 0.8 to 1.5 eV too narrow, and can close."], "caution": "Some of these results are doubtful; see the notes after them.", "values": {"filled_shells": {"Ag 4d": {"electrons_per_atom": 9.8, "centre_eV": -2.51, "lower_mark_eV": -4.3, "upper_mark_eV": -1.0}, "Ge 4s": {"electrons_per_atom": 0.5, "centre_eV": -8.31, "lower_mark_eV": -9.4, "upper_mark_eV": -5.4}, "Ge 4p": {"electrons_per_atom": 1.0, "centre_eV": -5.3, "lower_mark_eV": -6.9, "upper_mark_eV": -2.2}, "O 2p": {"electrons_per_atom": 5.0, "centre_eV": -3.79, "lower_mark_eV": -6.6, "upper_mark_eV": -1.0}}, "shares_within_0.3_eV_of_the_valence_band_top_percent": {"Ag 4d": 53, "O 2p": 41, "Ge 4p": 1, "the rest": 5}, "shares_within_0.3_eV_of_the_conduction_band_bottom_percent": {"Ag 4d": 22, "O 2p": 15, "Ge 4s": 5, "the rest": 58}, "shares_of_the_highest_filled_state_percent": {"Ag 4d": 52, "O 2p": 43, "Ge 4p": 1, "the rest": 4}, "shares_of_the_lowest_empty_state_percent": {"Ag 4d": 26, "O 2p": 12, "Ge 4s": 5, "the rest": 57}}, "structure": {"cell": {"a": 8.205, "b": 9.31, "c": 11.543, "alpha": 111.75, "beta": 97.93, "gamma": 102.54}, "sites": [["Ag", "2i", 0.0069, 0.1947, 0.0745], ["Ag", "2i", 0.1257, 0.5988, 0.1309], ["Ag", "2i", 0.1549, 0.4006, 0.4284], ["Ag", "2i", 0.1782, 0.7094, 0.4146], ["Ag", "2i", 0.2189, 0.1582, 0.56], ["Ag", "2i", 0.299, 0.0715, 0.06], ["Ag", "2i", 0.3221, 0.3658, 0.9308], ["Ag", "2i", 0.388, 0.7723, 0.0418], ["Ag", "2i", 0.4263, 0.2672, 0.407], ["Ag", "2i", 0.4316, 0.8637, 0.3216], ["Ge", "2i", 0.0773, 0.964, 0.2512], ["Ge", "2i", 0.2098, 0.5667, 0.7475], ["Ge", "2i", 0.2604, 0.9077, 0.7306], ["Ge", "2i", 0.4418, 0.509, 0.2515], ["O", "2i", 0.0099, 0.7809, 0.1161], ["O", "2i", 0.1082, 0.3853, 0.6145], ["O", "2i", 0.1066, 0.9995, 0.6902], ["O", "2i", 0.1295, 0.7193, 0.7199], ["O", "2i", 0.1739, 0.5758, 0.8945], ["O", "2i", 0.1813, 0.1302, 0.2222], ["O", "2i", 0.2113, 0.9568, 0.3796], ["O", "2i", 0.262, 0.418, 0.1212], ["O", "2i", 0.3747, 0.8795, 0.6139], ["O", "2i", 0.3848, 0.5571, 0.3983], ["O", "2i", 0.3889, 0.0154, 0.8871], ["O", "2i", 0.4248, 0.3206, 0.7572], ["O", "2i", 0.436, 0.6324, 0.761]], "relaxed_in": "r²SCAN", "starting_structure": "a calculated one from the Materials Cloud three-dimensional crystals database, as copied in the data set Massive Atomic Diversity"}, "ground_state": {"method": "r²SCAN", "program": "our DFT code", "energy_above_hull_meV_per_atom": 22, "magnetic_order": "none"}, "notes_on_the_results": {"notes": ["The rest of the states lies in shells that aren't named, such as most elements' outer s, or in no orbital, as between the atoms. At the conduction-band bottom it is so large that the named shells are a poor description. Most metals' empty p shells aren't projected on, so their neighbours' counts and shares take in part of that weight."]}, "run_times": {"this_property": ["Our DFT code, r²SCAN single point with density of states (54 atoms, 48 k-points, 294-point k-mesh for the density of states): 9.1 min on 16 vCPUs (AMD EPYC)."]}}